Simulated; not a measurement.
{"subject": "Diffusion of Cl along the coincidence interface of Ir(111) with Al-terminated α-Al2O3(0001)", "series": ["Solutes and the host's own atoms diffusing along the coincidence interface of Ir(111) with Al-terminated α-Al2O3(0001), in which the moving element changes", "Diffusion of Cl along interfaces of Ir (fcc), in which the liner or cap changes"], "method": "Plane-wave PAW r²SCAN, at a cutoff of 570 eV, with no spin–orbit coupling, zero-point energy, tunnelling or entropy. The periodic cell has 152 sites and one defect, 9.4 Å from its images. Its size is fixed, as are the atoms at its second interface, 13.1 Å away through the Ir and 9.5 Å on the other side. The perfect crystal's cell has 108 sites, and meshes that are about as dense. A learned potential proposed the defect's forms and the hops between them, some of several atoms at once, from 4.5 Å into the Ir, where heights are negative, to 1.0 Å beyond the interface. The guest wasn't tried on the sites of the Al2O3 or inside that, where it may lie lower. An optimiser of ours then relaxed on r²SCAN's forces the forms that might be lowest, and the forms and saddles of the lowest routes, aiming at 0.03 eV/Å, on 6 k-points and with a Gaussian smearing of 0.25 eV. Those runs had no spin. It passed by those of the host's hops that the potential, corrected by the case's DFT results, put about 0.3 eV or more under their route's top. Hops in which atoms pass from site to site in a ring round the cell were left out. Each relaxed hop was traced from end to end, in steps that move no atom by more than about 1 Å, so a short one may have no points but its ends and its top. No frequencies were calculated. Each energy is a single point on 36 k-points, with a search for lower electronic states, extrapolated from a smearing of 0.15 eV. There the program solves a few k-points and interpolates to the rest, and the search's trials take a coarser mesh. The other methods are such single points on r²SCAN's deciding structures, on 36 k-points, scaled to their own volume of Ir: PBEsol (510 eV, lengths × 0.9959) and RPBE (510 eV, lengths × 1.011). Lengths, charges and moments are r²SCAN's. A route is a chain of hops that carries Cl on without end, at least partly along the named direction, and its migration barrier is its highest point over that defect's lowest form. A guest and its vacancy or extra atom travel together, within about half the cell's width, so routes on which they part are left out. Each activation energy counts from the lowest state in its own cell, so where the interface binds the mover it can have a higher one than the crystal and still carry more. An activation energy adds the cost of forming that defect from the lowest state of Cl in the same cell, with the host's atoms taken from or given to the perfect crystal.", "known_errors": "In random cases without a gap, a second search, twice as hard and on another potential, changed the easiest direction's value by 0.03 eV on average (2% of the mean value), and by over 0.1 eV in 4 of 32, and the other direction's by 0.02 eV on average (1% of the mean value), and by over 0.1 eV in 3 of 32. In tests, mostly of metals' grain boundaries, a new search in a cell of about twice the area changed the easiest direction's value by 0.15 eV on average (8% of the mean value), and by over 0.1 eV in 7 of 12, and the other direction's by 0.13 eV on average (6% of the mean value), and by over 0.1 eV in 3 of 11. One ordered boundary or interface at 0 K isn't a real one, which is more disordered and has many routes.", "lab_check": "This sort missed its lab check, of activation energies along wires' interfaces. Differences between liners or caps were off by 0.39 eV, or 128% of their measured size. Real liners and caps are often amorphous, and ours are crystals.", "clean_interface": {"method": "r²SCAN", "surface_cells_of_wire_and_partner": [3, 1], "angle_between_their_shortest_lattice_vectors_deg": 30.0, "wire_strain_percent": 0, "partner_principal_strains_percent": [-1.1, -1.1], "wire_thickness_A": 13.1, "partner_thickness_A": 9.6, "wire_atoms_in_a_full_layer": 12, "wire_atoms_added_at_the_interface": 0, "wires_outer_layers": [{"atoms": 12, "spacing_from_the_partners_first_layer_A": 2.04}], "pairs_across_the_interface": {"Ir-Al": {"shortest_A": 2.61, "within_3.14_A": {"pairs_per_nm2": 15.6, "mean_A": 2.61}}, "Ir-O": {"shortest_A": 2.55}}, "work_of_separation_J_m2": 1.23, "work_of_parting_one_layer_within_the_wire_J_m2": 4.98, "found_by": "learned potentials' searches over translations and the number of the wire's atoms, with the lowest forms relaxed in r²SCAN. The orientation and termination were chosen, and the interface was kept sharp.", "works_between_the_materials": "They're of this form in a slab with the oxide's far face bare, since a second interface raises them."}, "in_the_perfect_crystal": [{"defect": "Cl on a site", "searched": {"PET-MAD": {"starts": 5, "forms": 1}, "r²SCAN": {"forms": 1}}, "forms": [{"form": "A", "Cl": {"neighbours_A": {"Ir": [2.34, 2.34, 2.34]}, "next_atom_beyond_those_A": 2.84, "Voronoi_volume_A3": 14.7, "from_the_nearest_Ir_site_A": 0.6, "Bader_charge_e": -0.31}, "over_the_lowest_form_eV": {"r²SCAN": 0.0}}], "lowest_form_over_the_lowest_state_of_Cl_here_eV": {"r²SCAN": 0.2, "PBEsol": 0.0, "RPBE": 0.1}}, {"defect": "Cl in place of Ir, with one Ir vacancy", "searched": {"PET-MAD": {"starts": 26, "forms": 10, "paths": 221}, "r²SCAN": {"forms": 2, "paths": 1, "further_tops_looked_at": 5}}, "forms": [{"form": "A", "Cl": {"neighbours_A": {"Ir": [2.4, 2.4, 2.4, 2.4]}, "next_atom_beyond_those_A": 3.08, "Voronoi_volume_A3": 17.7, "from_the_nearest_Ir_site_A": 1.36, "Bader_charge_e": -0.37}, "emptiest_Ir_site_before_it_was_emptied": {"neighbours_A": {"Ir": [2.72, 2.72, 2.72, 2.72, 2.72, 2.72, 2.72, 2.72, 2.72, 2.72, 2.72, 2.72]}, "next_atom_beyond_those_A": 3.84, "Voronoi_volume_A3": 14.2}, "nearest_atom_to_that_site_now_A": 1.36, "Cl_to_that_A": 1.36, "over_the_lowest_form_eV": {"r²SCAN": 0.0}}, {"form": "B", "Cl": {"neighbours_A": {"Ir": [2.32, 2.35, 2.37]}, "next_atom_beyond_those_A": 2.79, "Voronoi_volume_A3": 14.8, "from_the_nearest_Ir_site_A": 0.63, "Bader_charge_e": -0.32}, "emptiest_Ir_site_before_it_was_emptied": {"neighbours_A": {"Ir": [2.72, 2.72, 2.72, 2.72, 2.72, 2.72, 2.72, 2.72, 2.72, 2.72, 2.72, 2.72]}, "next_atom_beyond_those_A": 3.84, "Voronoi_volume_A3": 14.2}, "nearest_atom_to_that_site_now_A": 2.52, "Cl_to_that_A": 4.37, "over_the_lowest_form_eV": {"r²SCAN": 1.72}}], "lowest_form_over_the_lowest_state_of_Cl_here_eV": {"r²SCAN": 0.0, "PBEsol": 0.2, "RPBE": 0.0}, "main_hops": [{"hop": 1, "between_forms": ["A", "B"], "atoms_that_move_A": [["Ir", 2.63], ["Cl", 1.42]], "Cl_at_the_top": {"neighbours_A": {"Ir": [2.35, 2.39, 2.46, 2.46, 2.53]}, "next_atom_beyond_those_A": 3.03, "Voronoi_volume_A3": 16.0, "Bader_charge_e": -0.35}, "top_over_its_two_ends_eV": {"r²SCAN": [3.19, 1.47]}, "top_over_the_lowest_form_eV": {"r²SCAN": 3.19}}], "lowest_route_in_any_direction": {"hops_in_a_repeat": 6, "repeat_A": 2.72, "highest_hop": 1, "migration_barrier_eV": {"r²SCAN": 3.19, "PBEsol": 3.26, "RPBE": 2.98}}}, {"defect": "Cl as an interstitial, or on a site beside an interstitial Ir atom", "not_calculated": "The learned potential put this defect's forms, and any routes that it found, over 1 eV above another's."}], "at_the_interface": [{"defect": "Cl on a site", "searched": {"PET-MAD": {"starts": 20, "forms": 5}, "r²SCAN": {"forms": 1}}, "forms": [{"form": "A", "Cl": {"height_A": -0.68, "neighbours_A": {"Ir": [2.28, 2.29]}, "next_atom_beyond_those_A": 2.54, "Voronoi_volume_A3": 15.6, "from_the_nearest_Ir_site_A": 0.69, "Bader_charge_e": -0.39}, "over_the_lowest_form_eV": {"r²SCAN": 0.0}}], "lowest_form_over_the_lowest_state_of_Cl_here_eV": {"r²SCAN": 0.7, "PBEsol": 0.53, "RPBE": 0.63}}, {"defect": "Cl in place of Ir, with one Ir vacancy", "searched": {"PET-MAD": {"starts": 82, "forms": 47, "paths": 133}, "r²SCAN": {"forms": 3, "paths": 4}}, "forms": [{"form": "A", "Cl": {"height_A": -0.85, "neighbours_A": {"Ir": [2.4, 2.43, 2.47]}, "next_atom_beyond_those_A": 2.76, "Voronoi_volume_A3": 18.1, "from_the_nearest_Ir_site_A": 1.22, "Bader_charge_e": -0.43}, "emptiest_Ir_site_before_it_was_emptied": {"height_A": -1.02, "neighbours_A": {"O": [2.55], "Al": [2.61], "Ir": [2.66, 2.66, 2.67, 2.67, 2.7, 2.7, 2.72, 2.83, 2.83]}, "next_atom_beyond_those_A": 3.66, "Voronoi_volume_A3": 14.5}, "nearest_atom_to_that_site_now_A": 1.47, "Cl_to_that_A": 1.47, "over_the_lowest_form_eV": {"r²SCAN": 0.0}}, {"form": "B", "Cl": {"height_A": -0.87, "neighbours_A": {"Ir": [2.4, 2.41, 2.46]}, "next_atom_beyond_those_A": 2.75, "Voronoi_volume_A3": 18.1, "from_the_nearest_Ir_site_A": 1.21, "Bader_charge_e": -0.41}, "emptiest_Ir_site_before_it_was_emptied": {"height_A": -1.02, "neighbours_A": {"O": [2.55], "Al": [2.61], "Ir": [2.66, 2.66, 2.67, 2.67, 2.7, 2.7, 2.72, 2.83, 2.83]}, "next_atom_beyond_those_A": 3.66, "Voronoi_volume_A3": 14.5}, "nearest_atom_to_that_site_now_A": 1.47, "Cl_to_that_A": 1.47, "over_the_lowest_form_eV": {"r²SCAN": 0.03}}], "lowest_form_over_the_lowest_state_of_Cl_here_eV": {"r²SCAN": 0.0, "PBEsol": 0.0, "RPBE": 0.0}, "main_hops": [{"hop": 1, "between_forms": ["B", "one that isn't listed"], "atoms_that_move_A": [["Ir", 2.71]], "Ir_at_the_top": {"height_A": -1.77, "neighbours_A": {"Cl": [2.25], "Ir": [2.49, 2.5, 2.6, 2.65, 2.65, 2.9], "Al": [2.83]}, "next_atom_beyond_those_A": 3.3, "Voronoi_volume_A3": 16.1, "Bader_charge_e": 0.02}, "top_over_the_lowest_form_eV": {"r²SCAN": 2.69}}, {"hop": 2, "between_forms": ["A", "A"], "atoms_that_move_A": [["Ir", 2.94], ["Cl", 1.22]], "Cl_at_the_top": {"height_A": -0.54, "neighbours_A": {"Ir": [2.19, 2.28], "O": [2.49], "Al": [2.73]}, "next_atom_beyond_those_A": 2.83, "Voronoi_volume_A3": 16.2, "Bader_charge_e": -0.42}, "top_over_its_two_ends_eV": {"r²SCAN": [2.73, 2.73]}, "top_over_the_lowest_form_eV": {"r²SCAN": 2.73}}, {"hop": 3, "between_forms": ["B", "B"], "atoms_that_move_A": [["Ir", 2.94], ["Cl", 1.23]], "Cl_at_the_top": {"height_A": -0.54, "neighbours_A": {"Ir": [2.2, 2.27], "O": [2.48]}, "next_atom_beyond_those_A": 2.76, "Voronoi_volume_A3": 16.2, "Bader_charge_e": -0.42}, "top_over_its_two_ends_eV": {"r²SCAN": [2.71, 2.71]}, "top_over_the_lowest_form_eV": {"r²SCAN": 2.74}}], "lowest_route_along_[-101]": {"hops_in_a_repeat": 6, "repeat_A": {"[-101]": 4.08, "[1-21]": 2.35}, "highest_hop": 3, "migration_barrier_eV": {"r²SCAN": 2.74, "PBEsol": 2.77, "RPBE": 2.47}}, "lowest_route_along_[1-21]": {"hops_in_a_repeat": 6, "repeat_A": {"[-101]": 4.08, "[1-21]": 2.35}, "highest_hop": 3, "migration_barrier_eV": {"r²SCAN": 2.74, "PBEsol": 2.77, "RPBE": 2.47}}}, {"defect": "Cl as an interstitial, or on a site beside an interstitial Ir atom", "searched": {"PET-MAD": {"starts": 110, "forms": 38, "paths": 399}, "r²SCAN": {"forms": 7, "paths": 12, "further_tops_looked_at": 20}}, "forms": [{"form": "A", "Cl": {"height_A": 0.09, "neighbours_A": {"Ir": [2.18, 2.19, 2.19], "O": [2.35, 2.35, 2.35]}, "next_atom_beyond_those_A": 2.87, "Voronoi_volume_A3": 11.8, "from_the_nearest_Ir_site_A": 1.89, "Bader_charge_e": -0.18}, "over_the_lowest_form_eV": {"r²SCAN": 0.0}}, {"form": "B", "Cl": {"height_A": 0.07, "neighbours_A": {"Ir": [2.18, 2.18, 2.18]}, "next_atom_beyond_those_A": 2.41, "Voronoi_volume_A3": 11.9, "from_the_nearest_Ir_site_A": 1.88, "Bader_charge_e": -0.25}, "over_the_lowest_form_eV": {"r²SCAN": 0.1}}, {"form": "C", "Cl": {"height_A": -0.02, "neighbours_A": {"Ir": [2.13, 2.21, 2.21], "Al": [2.3], "O": [2.33, 2.48, 2.54]}, "next_atom_beyond_those_A": 3.0, "Voronoi_volume_A3": 11.9, "from_the_nearest_Ir_site_A": 1.6, "Bader_charge_e": -0.38}, "over_the_lowest_form_eV": {"r²SCAN": 0.43}}], "lowest_form_over_the_lowest_state_of_Cl_here_eV": {"r²SCAN": 2.41, "PBEsol": 2.09, "RPBE": 2.17}, "main_hops": [{"hop": 1, "between_forms": ["A", "C"], "atoms_that_move_A": [["Cl", 1.46]], "Cl_at_the_top": {"height_A": 0.2, "neighbours_A": {"Ir": [2.14, 2.17], "O": [2.21, 2.25], "Al": [2.33]}, "next_atom_beyond_those_A": 2.63, "Voronoi_volume_A3": 11.7, "Bader_charge_e": -0.33}, "top_over_its_two_ends_eV": {"r²SCAN": [0.72, 0.29]}, "top_over_the_lowest_form_eV": {"r²SCAN": 0.72}}, {"hop": 2, "between_forms": ["B", "C"], "atoms_that_move_A": [["Cl", 1.47]], "Cl_at_the_top": {"height_A": 0.19, "neighbours_A": {"Ir": [2.13, 2.17], "O": [2.24, 2.3], "Al": [2.33]}, "next_atom_beyond_those_A": 2.62, "Voronoi_volume_A3": 11.7, "Bader_charge_e": -0.38}, "top_over_its_two_ends_eV": {"r²SCAN": [0.68, 0.35]}, "top_over_the_lowest_form_eV": {"r²SCAN": 0.78}}], "lowest_route_along_[-101]": {"hops_in_a_repeat": 4, "repeat_A": {"[-101]": 4.08, "[1-21]": 2.36}, "highest_hop": 2, "migration_barrier_eV": {"r²SCAN": 0.78, "PBEsol": 0.85, "RPBE": 0.73}}, "lowest_route_along_[1-21]": {"hops_in_a_repeat": 4, "repeat_A": {"[-101]": 4.08, "[1-21]": 2.36}, "highest_hop": 2, "migration_barrier_eV": {"r²SCAN": 0.78, "PBEsol": 0.85, "RPBE": 0.73}}}], "result": {"in the perfect crystal": {"carried_in_r²SCAN_by": "Cl in place of Ir, with one Ir vacancy", "activation_energy_eV": {"r²SCAN": 3.19, "PBEsol": 3.47, "RPBE": 2.98}}, "along [-101]": {"carried_in_r²SCAN_by": "Cl in place of Ir, with one Ir vacancy", "activation_energy_eV": {"r²SCAN": 2.74, "PBEsol": 2.77, "RPBE": 2.47}}, "along [1-21]": {"carried_in_r²SCAN_by": "Cl in place of Ir, with one Ir vacancy", "activation_energy_eV": {"r²SCAN": 2.74, "PBEsol": 2.77, "RPBE": 2.47}}, "segregation_energy_eV_negative_if_bound": {"r²SCAN": -2.67, "PBEsol": -2.58, "RPBE": -2.62}, "easiest_top_over_the_lowest_state_in_the_perfect_crystal_eV": {"r²SCAN": 0.07, "PBEsol": 0.19, "RPBE": -0.14}, "easiest_direction_less_the_perfect_crystal_eV": {"r²SCAN": -0.45, "PBEsol": -0.69, "RPBE": -0.5}, "agreement": "The methods agree on the sign. In r²SCAN, PBEsol and RPBE the activation energy is lower along the interface. They span 0.24 eV, or 35% of the largest.", "with_the_segregation_energy_counted": {"about": "That difference plus the segregation energy is the change in the activation energy of the flux of Cl, while it's dilute and in equilibrium with the perfect crystal. A strongly bound one soon fills its sites, and then gains less.", "easiest_direction_less_the_perfect_crystal_eV": {"r²SCAN": -3.12, "PBEsol": -3.28, "RPBE": -3.12}, "agreement": "The methods agree on the sign. In r²SCAN, PBEsol and RPBE that flux has a lower activation energy along the interface. They span 0.16 eV, or 5% of the largest."}, "log10_rates": {"about": "The common logarithm of (kT/h) exp(−E/kT), per second, with that activation energy as E. The prefactor is assumed, and entropies and correlation are left out, so it may be off by a few powers of ten.", "at_100_C": {"easiest direction": {"r²SCAN": -24.1, "PBEsol": -24.5, "RPBE": -20.5, "spread": 4.0}, "perfect crystal": {"r²SCAN": -30.2, "PBEsol": -34.0, "RPBE": -27.4, "spread": 6.6}}, "at_400_C": {"easiest direction": {"r²SCAN": -7.4, "PBEsol": -7.6, "RPBE": -5.3, "spread": 2.3}, "perfect crystal": {"r²SCAN": -10.7, "PBEsol": -12.8, "RPBE": -9.2, "spread": 3.6}}}}, "structures": {"of": "Cl in place of Ir, with one Ir vacancy, at the interface, relaxed in r²SCAN", "cell_A": [[8.1561, 4.7089, 0.0], [-8.1561, 4.7089, 0.0], [0.0, 0.0, 22.6307]], "interface_at_z_A": 11.32, "symbols": "O O O Al O O O Al O O O Al O O O Al Ir Ir Ir Ir Ir Ir Ir Ir Ir Ir Ir Ir Al O O O Al Al O O O Al Al O O O Al Al Al O O O Al Al O O O Al Al O O O Al Al Al O O O Al Al O O O Al Al O O O Al Al Al O O O Al Al O O O Al Al O O O Al Al Ir Ir Ir Ir Ir Ir Ir Ir Ir Ir Ir Ir Ir Ir Ir Ir Ir Ir Ir Ir Ir Ir Ir Ir Ir Ir Ir Ir Ir Ir Ir Ir Ir Ir Ir Ir Ir Ir Ir Ir Ir Ir Ir Ir Ir Ir Ir Ir Ir Ir Ir Ir Ir Ir Ir Ir Ir Ir Cl", "lowest_form_A": [[1.31, 0.86, 19.34], [2.68, 3.06, 19.34], [0.09, 3.15, 19.34], [-1.36, 2.36, 19.86], [-2.77, 3.21, 19.34], [-1.4, 5.41, 19.34], [-3.99, 5.5, 19.34], [-5.44, 4.71, 19.86], [5.38, 3.21, 19.34], [6.76, 5.41, 19.34], [4.17, 5.5, 19.34], [2.72, 4.71, 19.86], [1.31, 5.57, 19.34], [2.68, 7.77, 19.34], [0.09, 7.86, 19.34], [-1.36, 7.06, 19.86], [0.06, 3.17, 21.89], [2.72, 3.08, 21.89], [1.31, 0.82, 21.89], [-4.02, 5.52, 21.89], [-1.36, 5.43, 21.89], [-2.77, 3.17, 21.89], [4.14, 5.52, 21.89], [6.8, 5.43, 21.89], [5.38, 3.17, 21.89], [0.06, 7.88, 21.89], [2.72, 7.78, 21.89], [1.31, 5.53, 21.89], [-0.0, 0.01, 12.36], [1.42, 3.86, 12.79], [0.03, 1.68, 12.8], [2.61, 1.58, 12.92], [-1.38, 2.37, 13.72], [1.37, 2.36, 14.01], [-1.37, 0.9, 14.95], [-0.1, 3.09, 14.96], [-2.61, 3.08, 14.99], [-0.02, 0.0, 15.84], [-1.37, 2.36, 16.32], [-0.01, 1.47, 17.18], [2.8, 1.64, 17.19], [1.26, 3.98, 17.18], [1.36, 2.36, 18.17], [0.0, 0.0, 18.43], [-4.08, 2.44, 12.24], [-2.71, 6.22, 12.8], [-4.05, 4.0, 12.94], [-1.48, 3.92, 12.8], [-5.44, 4.72, 13.77], [-2.75, 4.71, 14.01], [-5.47, 3.25, 15.01], [-4.18, 5.44, 15.04], [-6.72, 5.45, 15.0], [-4.09, 2.36, 15.83], [-5.45, 4.71, 16.34], [-4.08, 3.81, 17.19], [-1.27, 3.99, 17.18], [-2.82, 6.34, 17.19], [-2.72, 4.71, 18.17], [-4.08, 2.36, 18.43], [3.99, 2.34, 12.27], [5.48, 6.22, 12.76], [4.1, 4.01, 12.78], [6.69, 3.92, 12.81], [2.72, 4.73, 13.71], [5.42, 4.72, 13.97], [2.71, 3.28, 14.99], [3.98, 5.45, 14.95], [1.45, 5.45, 14.96], [4.07, 2.37, 15.84], [2.71, 4.71, 16.32], [4.08, 3.82, 17.18], [6.88, 3.99, 17.18], [5.34, 6.32, 17.18], [5.44, 4.71, 18.17], [4.08, 2.36, 18.43], [-0.02, 4.72, 12.34], [1.42, 8.56, 12.84], [0.02, 6.37, 12.84], [2.63, 6.29, 12.77], [-1.4, 7.06, 13.73], [1.35, 7.08, 14.0], [-1.38, 5.6, 14.97], [-0.11, 7.8, 14.98], [-2.64, 7.81, 14.97], [-0.01, 4.72, 15.84], [-1.37, 7.07, 16.32], [0.0, 6.17, 17.17], [2.81, 6.33, 17.18], [1.25, 8.68, 17.19], [1.36, 7.06, 18.17], [0.0, 4.71, 18.43], [1.37, 2.35, 1.48], [0.01, -0.01, 1.48], [-1.35, 2.35, 1.44], [-1.34, 3.91, 3.68], [-2.71, 1.56, 3.66], [0.02, 1.56, 3.68], [0.02, 3.13, 5.91], [-1.34, 0.78, 5.92], [1.38, 0.77, 5.93], [1.4, 2.33, 8.13], [0.03, 0.01, 8.16], [-1.35, 2.36, 8.13], [1.39, 3.87, 10.31], [0.02, 1.6, 10.3], [-2.71, 4.7, 1.48], [-4.07, 2.35, 1.48], [-5.43, 4.7, 1.44], [-5.43, 6.27, 3.67], [-6.78, 3.92, 3.67], [-4.07, 3.92, 3.67], [-4.05, 5.49, 5.9], [-5.42, 3.13, 5.92], [-2.7, 3.13, 5.92], [-2.69, 4.7, 8.09], [-4.06, 2.35, 8.14], [-5.36, 4.73, 8.11], [-1.41, 3.88, 10.29], [-2.67, 6.24, 10.27], [5.45, 4.7, 1.48], [4.08, 2.35, 1.48], [2.72, 4.7, 1.44], [2.73, 6.28, 3.67], [1.37, 3.92, 3.66], [4.09, 3.93, 3.68], [4.1, 5.48, 5.9], [2.73, 3.13, 5.92], [5.47, 3.14, 5.89], [5.46, 4.69, 8.11], [4.1, 2.36, 8.11], [2.75, 4.68, 8.13], [6.74, 3.85, 10.32], [5.52, 6.23, 10.33], [4.07, 3.98, 10.3], [1.36, 7.06, 1.49], [0.01, 4.7, 1.48], [-1.35, 7.06, 1.44], [-1.35, 8.62, 3.67], [-2.71, 6.27, 3.66], [0.01, 6.27, 3.67], [0.03, 7.84, 5.93], [-1.33, 5.49, 5.89], [1.38, 5.48, 5.92], [1.41, 7.04, 8.11], [0.02, 4.69, 8.14], [-1.34, 7.06, 8.08], [2.66, 6.24, 10.32], [1.27, 8.53, 10.33], [-0.0, 6.29, 10.3], [3.38, 0.26, 10.46]], "top_of_the_easiest_route_A": [[1.31, 0.86, 19.34], [2.68, 3.06, 19.34], [0.09, 3.15, 19.34], [-1.36, 2.36, 19.86], [-2.77, 3.21, 19.34], [-1.4, 5.41, 19.34], [-3.99, 5.5, 19.34], [-5.44, 4.71, 19.86], [5.38, 3.21, 19.34], [6.76, 5.41, 19.34], [4.17, 5.5, 19.34], [2.72, 4.71, 19.86], [1.31, 5.57, 19.34], [2.68, 7.77, 19.34], [0.09, 7.86, 19.34], [-1.36, 7.06, 19.86], [0.06, 3.17, 21.89], [2.72, 3.08, 21.89], [1.31, 0.82, 21.89], [-4.02, 5.52, 21.89], [-1.36, 5.43, 21.89], [-2.77, 3.17, 21.89], [4.14, 5.52, 21.89], [6.8, 5.43, 21.89], [5.38, 3.17, 21.89], [0.06, 7.88, 21.89], [2.72, 7.78, 21.89], [1.31, 5.53, 21.89], [0.02, 0.03, 12.33], [1.42, 3.83, 12.88], [0.06, 1.54, 13.11], [2.62, 1.56, 12.9], [-1.34, 2.35, 13.82], [1.37, 2.34, 14.07], [-1.4, 0.88, 15.07], [-0.09, 3.08, 15.06], [-2.62, 3.1, 15.01], [0.0, -0.01, 15.85], [-1.35, 2.35, 16.37], [0.01, 1.46, 17.21], [2.82, 1.63, 17.2], [1.27, 3.98, 17.2], [1.36, 2.36, 18.17], [0.0, -0.0, 18.43], [-4.04, 2.35, 12.36], [-2.67, 6.2, 12.79], [-4.03, 4.02, 12.8], [-1.41, 3.91, 12.9], [-5.43, 4.71, 13.74], [-2.7, 4.7, 14.0], [-5.43, 3.22, 14.95], [-4.14, 5.42, 14.99], [-6.66, 5.41, 15.05], [-4.08, 2.35, 15.84], [-5.44, 4.71, 16.34], [-4.08, 3.81, 17.19], [-1.27, 3.99, 17.2], [-2.81, 6.33, 17.18], [-2.72, 4.71, 18.17], [-4.08, 2.35, 18.43], [4.01, 2.29, 12.26], [5.53, 6.21, 12.87], [4.13, 3.98, 12.78], [6.72, 3.91, 12.81], [2.72, 4.68, 13.73], [5.46, 4.7, 14.01], [2.73, 3.25, 15.01], [3.99, 5.43, 14.96], [1.46, 5.45, 14.98], [4.09, 2.34, 15.84], [2.73, 4.7, 16.33], [4.1, 3.82, 17.18], [6.9, 3.97, 17.19], [5.34, 6.33, 17.2], [5.44, 4.71, 18.17], [4.08, 2.36, 18.43], [0.03, 4.67, 12.31], [1.45, 8.55, 12.77], [0.04, 6.35, 12.78], [2.64, 6.24, 12.77], [-1.36, 7.06, 13.71], [1.37, 7.05, 13.98], [-1.35, 5.62, 14.98], [-0.08, 7.79, 14.95], [-2.62, 7.79, 14.97], [0.01, 4.72, 15.85], [-1.35, 7.06, 16.32], [0.01, 6.17, 17.18], [2.81, 6.34, 17.18], [1.27, 8.67, 17.19], [1.36, 7.06, 18.17], [0.0, 4.71, 18.43], [1.36, 2.36, 1.48], [-0.01, 0.0, 1.47], [-1.36, 2.36, 1.44], [-1.37, 3.93, 3.65], [-2.72, 1.57, 3.66], [-0.0, 1.58, 3.65], [-0.01, 3.16, 5.86], [-1.36, 0.8, 5.9], [1.36, 0.76, 5.86], [1.34, 2.34, 7.94], [0.02, 0.02, 8.13], [-1.35, 2.38, 8.04], [2.09, 3.06, 10.16], [-2.73, 4.72, 1.48], [-4.08, 2.36, 1.48], [-5.44, 4.71, 1.44], [-5.44, 6.28, 3.65], [-6.8, 3.92, 3.64], [-4.08, 3.93, 3.68], [-4.09, 5.52, 5.92], [-5.45, 3.14, 5.9], [-2.75, 3.16, 5.89], [-2.74, 4.74, 8.1], [-4.09, 2.37, 8.12], [-5.48, 4.74, 8.12], [-1.44, 3.97, 10.25], [-2.65, 6.26, 10.3], [-4.08, 3.99, 10.29], [5.43, 4.71, 1.48], [4.08, 2.36, 1.48], [2.72, 4.72, 1.44], [2.72, 6.29, 3.67], [1.36, 3.93, 3.65], [4.07, 3.93, 3.66], [4.08, 5.5, 5.92], [2.73, 3.15, 5.85], [5.43, 3.16, 5.91], [5.47, 4.72, 8.11], [4.03, 2.38, 8.21], [2.7, 4.68, 8.11], [6.81, 3.93, 10.29], [5.42, 6.32, 10.24], [4.28, 4.07, 10.42], [1.36, 7.06, 1.47], [-0.0, 4.72, 1.48], [-1.36, 7.06, 1.44], [-1.37, 8.64, 3.67], [-2.71, 6.28, 3.67], [0.0, 6.29, 3.67], [-0.0, 7.85, 5.89], [-1.38, 5.5, 5.89], [1.36, 5.5, 5.92], [1.35, 7.05, 8.13], [-0.01, 4.71, 8.11], [-1.37, 7.07, 8.08], [2.66, 6.23, 10.33], [1.44, 8.61, 10.31], [0.03, 6.37, 10.33], [0.09, 2.38, 10.77]]}, "run_times": ["search for forms and paths on the learned potential PET-MAD, 27 runs (107 to 153 atoms): 2 to 2,837 s each on 8 vCPUs (AMD EPYC, Intel Xeon).", "search for forms and paths on the learned potential PET-MAD, 2 runs (151 to 153 atoms): 2,263 to 3,807 s each on 16 vCPUs (AMD EPYC).", "force constants on the learned potential PET-MAD, from which DFT's optimiser starts, 15 runs (151 to 153 atoms): 42 to 176 s each on 8 vCPUs (AMD EPYC, Intel Xeon).", "r²SCAN relaxations of forms, paths and saddles in the DFT code, 20 runs (151 to 153 atoms): 12 to 207 s each on one H100.", "r²SCAN single point, with a search for lower electronic states, in the DFT code, 15 runs (107 to 153 atoms): 40 to 65 s each on one H100.", "PBEsol stresses of the perfect crystal, for its lattice, in the DFT code (1 atoms): 5 s on 16 vCPUs (AMD EPYC).", "PBEsol single point, with a search for lower electronic states, in the DFT code, 9 runs (108 to 153 atoms): 24 to 38 s each on one H100.", "RPBE stresses of the perfect crystal, for its lattice, in the DFT code (1 atoms): 5 s on 16 vCPUs (AMD EPYC).", "RPBE single point, with a search for lower electronic states, in the DFT code, 9 runs (108 to 153 atoms): 24 to 37 s each on one H100.", "r²SCAN single point, with a search for lower electronic states, in the DFT code, 2 runs (108 to 152 atoms): 49 to 50 s each on one H200.", "PBEsol single point, with a search for lower electronic states, in the DFT code, 2 runs (108 to 152 atoms): 22 to 23 s each on one H200.", "RPBE single point, with a search for lower electronic states, in the DFT code, 2 runs (108 to 152 atoms): 22 to 24 s each on one H200.", "r²SCAN relaxations of forms, paths and saddles in the DFT code, 6 runs (107 to 108 atoms): 305 to 2,623 s each on 8 vCPUs (AMD EPYC, Intel Xeon).", "PBEsol single point, with a search for lower electronic states, in the DFT code, 2 runs (107 atoms): 146 to 182 s each on 16 vCPUs (Intel Xeon 6975P-C).", "RPBE single point, with a search for lower electronic states, in the DFT code, 2 runs (107 atoms): 157 to 191 s each on 16 vCPUs (AMD EPYC)."]}